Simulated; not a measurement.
{"molecule": "WCl3Br2", "what": "How dibromotrichlorotungsten ionises, takes up an electron and breaks into ions, in the gas", "formula": "Br2Cl3W", "about": "Each species is calculated as one molecule in vacuum, in its lowest form found. Molecules are chosen to fill series, and some have never been made.", "series": ["The ions of MCl3Br2, in the gas", "The ions of WCl3X2, in the gas", "The ions of WClₙBr2, in the gas", "The ions of WCl₅₋ₙBrₙ, in the gas", "The ions of WCl3Brₙ, in the gas", "Ions by the loss of Cl from MCl3Br2, in the gas", "Ions by the loss of Cl from WCl3X2, in the gas", "Ions by the loss of Cl from WClₙBr2, in the gas", "Ions by the loss of Cl from WCl₅₋ₙBrₙ, in the gas", "Ions by the loss of Cl from WCl3Brₙ, in the gas", "Ions by the loss of Br from MCl3Br2, in the gas", "Ions by the loss of X from WCl3X2, in the gas", "Ions by the loss of Br from WClₙBr2, in the gas", "Ions by the loss of Br from WCl₅₋ₙBrₙ, in the gas"], "method": {"program": "PySCF 2.15.1, with density fitting. Our own code converges most of its orbitals, by direct minimisation, moves the atoms, and does some of its sums in a faster order.", "structures": "Relaxed in ωB97X-D3(BJ) and def2-TZVP (def2-SVP on C and H past 12 atoms), with core potentials beyond Kr, and with diffuse s and p functions for an anion. Differences of its forces gave the harmonic vibrations. Hirshfeld's charges and spins rest on spherical, spin-restricted Hartree–Fock atoms in their ground configurations, with fractional fillings.", "search": "A neutral's shapes, conformers and spins were searched with the learned potential OrbMol-v2, and then with DFT. Each ion was relaxed in its likely spins, first in def2-SVP, from the neutral's structure, from forms that the potential proposed and, with up to 8 atoms, from stretched and bent ones. It's the lowest form that any start reached, even if its bonds changed. Other isomers weren't searched for, and may lie lower.", "energies": "Differences of single points on those structures, with all electrons and scalar relativity (X2C), in x2c-TZVPPall with diffuse s, p and d functions (on H, x2c-TZVPall with a diffuse s). Each electronic state is the lowest found in ωB97X-D3(BJ), and the other methods start from it. Open shells are unrestricted, and so is a singlet where that was found to lower it. The main method is ωB97M-V, whose VV10 term is added after convergence, and B2GP-PLYP is a double hybrid. Each species has the spin that is lowest in ωB97M-V, unless all three other functionals put another lower. PBE0, and r²SCAN more so, tend to spread a hole or an extra electron too widely, which makes such ions too stable. An anion counts only if it holds its electron, in ωB97M-V and at its own structure, since the energy of one that doesn't depends on the basis.", "CCSD(T)": "On BHandHLYP's determinant of the same state, in x2c-QZVPPall with diffuse s to f functions (on H, x2c-TZVPPall with diffuse s and p). The empty orbitals are cut to the natural ones with fillings over about 10⁻⁴, and MP2 adds the rest. The valence is correlated, with the outer core of groups 1 to 12 and the filled d shell of groups 13 and 14. It isn't extrapolated to a complete basis.", "shared_terms": "Every method's value includes the same spin–orbit shift, from two-component X2C with Boettger's screening, in a split-valence basis, with 30% exact and 70% non-collinear Slater exchange, whose spin part is scaled where a transition metal's spin would otherwise change. In tests that scaling itself lowered a state by up to 0.14 eV (2% of an ionisation energy), and which states had it isn't recorded. The shift can also miss much of a degenerate level's lowering, which matters most in small radicals of heavy metals. Adiabatic values and thresholds are for 0 K, with the same unscaled zero-point energies. Vertical ones have none. An affinity is positive where the anion lies below the neutral."}, "checks_against_measurements": ["On 24 measured vertical ionisation energies of transition metals' compounds (d⁰ and d¹⁰ halides and oxides, metallocenes and two carbonyls), ωB97M-V is off by a mean of 0.22 eV (2.3%), which passes the limit of 5% that was set beforehand, as do its trends. It had no case like this one, so this counts as unchecked.", "On 23 measured adiabatic ionisation energies of transition metals' compounds (small oxides, carbonyls, Cp compounds and three monofluorides), ωB97M-V is off by a mean of 0.22 eV (2.9%), which passes the limit of 5% that was set beforehand, as do its trends. It had no case like this one, so this counts as unchecked.", "On 36 measured adiabatic electron affinities of transition metals' compounds (mostly oxides and carbonyls, with only two halides), ωB97M-V is off by a mean of 0.20 eV (9.8%), which passes the limit of 12% that was set beforehand, as do its trends. It had no case like this one, so this counts as unchecked.", "On 14 measured vertical detachment energies (two thirds of them of metal halides' closed-shell anions), ωB97M-V is off by a mean of 0.13 eV (2.7%), but that is too few to judge. It gave no value for 1 more. Its mean signed error is -2.0%, and its largest is 0.22 eV. Its differences between related molecules are 17% off, and 5 of the 5 that are clearly not zero have the right sign. The other methods' mean errors are PBE0-D3(BJ) 11.1% on 14, r²SCAN-D4 15.0% on 14, B2GP-PLYP-D3(BJ) 5.4% on 14, CCSD(T) 1.2% on 14.", "On 16 measured thresholds of dissociative ionisation (of halomethanes, three hydrides and three carbonyls), ωB97M-V is off by a mean of 0.25 eV (2.1%), which passes the limit of 3% that was set beforehand, as do its trends. It had no case like this one, so this counts as unchecked.", "Vertical affinities and the other thresholds have no check of their own."], "check_of_the_search": "120 of these molecules, of up to 25 atoms, were drawn at random and calculated again from other starts, with twice the search. Of 63 main-group ones, 59 kept their ionisation energies and adiabatic affinity within 0.05 eV (about 0.5% of an ionisation energy), and in 1 a value changed by over 0.2 eV or only one search found the ion. Of 57 with a transition metal, 54 kept their ionisation energies and adiabatic affinity within 0.05 eV (about 0.5% of an ionisation energy), and in none a value changed by over 0.2 eV or only one search found the ion.", "check_in_a_second_code": "Psi4 1.11 repeated ωB97M-V's single points for 56 small molecules drawn at random, from its own first guess and with no search for the electronic state. Of 99 adiabatic ionisation energies and affinities, 88 agree within 0.02 eV (about 0.2% of an ionisation energy, or 1% of an affinity), and 9 differ by over 0.1 eV. In 8 of those Psi4's total energies are the higher, as they would be if it stopped in a higher state. The median difference is 0.3 meV. ", "doubts": ["Some of these results are doubtful; see the notes after them."], "ionisation": {"vertical_ionisation_energy": {"eV": {"ωB97M-V": 8.8, "PBE0-D3(BJ)": 8.48, "r²SCAN-D4": 8.21, "B2GP-PLYP-D3(BJ)": 8.24, "CCSD(T)": 8.48}, "agreement": "They agree on its sign, and span 0.59 eV (7% of ωB97M-V's).", "of_which_eV": {"spin–orbit": 0.09}}, "adiabatic_ionisation_energy": {"eV": {"ωB97M-V": 8.67, "PBE0-D3(BJ)": 8.36, "r²SCAN-D4": 8.15, "B2GP-PLYP-D3(BJ)": 8.19, "CCSD(T)": 8.44}, "agreement": "They agree on its sign, and span 0.52 eV (6% of ωB97M-V's).", "of_which_eV": {"zero-point": 0.01, "spin–orbit": 0.08}}, "the_ion's_relaxation_from_the_neutral's_structure_in_ωB97M-V_eV": -0.14, "the_orbital_that_is_emptied_in_ωB97M-V": {"percent_on": {"W 5d": 62, "Cl 3p": 21, "Br 4p": 14}, "rms_radius_Å": 1.8, "without_that_electron_it_is_a": "singlet"}}, "attachment": {"vertical_electron_affinity": {"eV": {"ωB97M-V": 3.31, "PBE0-D3(BJ)": 3.07, "r²SCAN-D4": 2.87, "B2GP-PLYP-D3(BJ)": 2.98, "CCSD(T)": 3.16}, "agreement": "They agree on its sign, and span 0.44 eV (13% of ωB97M-V's).", "of_which_eV": {"spin–orbit": -0.04}}, "adiabatic_electron_affinity": {"eV": {"ωB97M-V": 3.7, "PBE0-D3(BJ)": 3.41, "r²SCAN-D4": 3.24, "B2GP-PLYP-D3(BJ)": 3.33, "CCSD(T)": 3.56}, "agreement": "They agree on its sign, and span 0.46 eV (12% of ωB97M-V's).", "of_which_eV": {"zero-point": 0.01, "spin–orbit": -0.07}}, "anion's_vertical_detachment_energy": {"eV": {"ωB97M-V": 3.87, "PBE0-D3(BJ)": 3.56, "r²SCAN-D4": 3.32, "B2GP-PLYP-D3(BJ)": 3.47, "CCSD(T)": 3.66}, "agreement": "They agree on its sign, and span 0.55 eV (14% of ωB97M-V's).", "of_which_eV": {"spin–orbit": -0.11}}, "the_ion's_relaxation_from_the_neutral's_structure_in_ωB97M-V_eV": -0.41, "the_extra_electron's_orbital_in_the_relaxed_anion_in_ωB97M-V": {"percent_on": {"W 5d": 66, "Br 4p": 20, "Cl 3p": 11}, "rms_radius_Å": 1.8, "without_that_electron_it_is_a": "doublet"}}, "breaking": {"a_threshold_is": "The least energy that an electron has to bring, for two parts at rest in their lowest forms. An ion can appear later than that, since no barrier or rate of breaking is calculated, and attachment happens only at the molecule's resonances, which aren't calculated either. A negative threshold means that the step gives out energy. To break a bond into neutrals or an ion pair, an electron usually has to excite the molecule first, which can take several eV more than the energy given. Only the breaks that are listed were calculated, and another, such as one within a ligand or the loss of H2 or HX, may need less.", "breaks": [{"parts": [{"species": "WCl2Br2", "name": "dibromodichlorotungsten", "spins": {"WCl2Br2": "triplet", "WCl2Br2⁺": "doublet", "WCl2Br2⁻": "quartet"}, "in_ωB97M-V_eV": {"adiabatic ionisation energy": 8.11, "adiabatic electron affinity": 2.39}}, {"species": "Cl", "name": "chlorine atom", "spins": {"Cl": "doublet", "Cl⁺": "triplet", "Cl⁻": "singlet"}, "in_ωB97M-V_eV": {"adiabatic ionisation energy": 12.99, "adiabatic electron affinity": 3.59}}], "thresholds": [{"bond dissociation energy at 0 K": "WCl3Br2 → WCl2Br2 + Cl", "eV": {"ωB97M-V": 2.59, "PBE0-D3(BJ)": 2.74, "r²SCAN-D4": 2.86, "B2GP-PLYP-D3(BJ)": 2.85, "CCSD(T)": 2.68}, "agreement": "They agree on its sign, and span 0.27 eV (10% of ωB97M-V's).", "of_which_eV": {"zero-point": -0.05, "spin–orbit": 0.01}}, {"dissociative ionisation": "e⁻ + WCl3Br2 → WCl2Br2⁺ + Cl + 2 e⁻", "eV": {"ωB97M-V": 10.7, "PBE0-D3(BJ)": 10.65, "r²SCAN-D4": 10.65, "B2GP-PLYP-D3(BJ)": 10.62, "CCSD(T)": 10.63}, "agreement": "They agree on its sign, and span 0.08 eV (1% of ωB97M-V's).", "of_which_eV": {"zero-point": -0.03, "spin–orbit": -0.01}, "dissociation_energy_of_WCl3Br2⁺_into_these_in_ωB97M-V_eV": 2.03}, {"dissociative ionisation": "e⁻ + WCl3Br2 → WCl2Br2 + Cl⁺ + 2 e⁻", "eV": {"ωB97M-V": 15.58, "PBE0-D3(BJ)": 15.71, "r²SCAN-D4": 15.89, "B2GP-PLYP-D3(BJ)": 15.74, "CCSD(T)": 15.58}, "agreement": "They agree on its sign, and span 0.31 eV (2% of ωB97M-V's).", "of_which_eV": {"zero-point": -0.05, "spin–orbit": 0.03}, "dissociation_energy_of_WCl3Br2⁺_into_these_in_ωB97M-V_eV": 6.91}, {"dissociative attachment": "e⁻ + WCl3Br2 → WCl2Br2⁻ + Cl", "eV": {"ωB97M-V": 0.2, "PBE0-D3(BJ)": 0.54, "r²SCAN-D4": 0.83, "B2GP-PLYP-D3(BJ)": 0.71, "CCSD(T)": 0.35}, "agreement": "They agree on its sign, and span 0.63 eV (315% of ωB97M-V's).", "of_which_eV": {"zero-point": -0.07, "spin–orbit": 0.01}, "dissociation_energy_of_WCl3Br2⁻_into_these_in_ωB97M-V_eV": 3.91}, {"dissociative attachment": "e⁻ + WCl3Br2 → WCl2Br2 + Cl⁻", "eV": {"ωB97M-V": -0.99, "PBE0-D3(BJ)": -0.78, "r²SCAN-D4": -0.71, "B2GP-PLYP-D3(BJ)": -0.66, "CCSD(T)": -0.84}, "agreement": "They agree on its sign, and span 0.33 eV (33% of ωB97M-V's).", "of_which_eV": {"zero-point": -0.05, "spin–orbit": 0.05}, "dissociation_energy_of_WCl3Br2⁻_into_these_in_ωB97M-V_eV": 2.71}, {"ion pair": "e⁻ + WCl3Br2 → WCl2Br2⁺ + Cl⁻ + e⁻", "eV": {"ωB97M-V": 7.11, "PBE0-D3(BJ)": 7.13, "r²SCAN-D4": 7.08, "B2GP-PLYP-D3(BJ)": 7.11, "CCSD(T)": 7.11}, "agreement": "They agree on its sign, and span 0.05 eV (1% of ωB97M-V's).", "of_which_eV": {"zero-point": -0.03, "spin–orbit": 0.03}}]}, {"parts": [{"species": "WCl3Br", "name": "bromotrichlorotungsten", "spins": {"WCl3Br": "triplet", "WCl3Br⁺": "doublet", "WCl3Br⁻": "quartet"}, "in_ωB97M-V_eV": {"adiabatic ionisation energy": 8.18, "adiabatic electron affinity": 2.34}}, {"species": "Br", "name": "bromine atom", "spins": {"Br": "doublet", "Br⁺": "triplet", "Br⁻": "singlet"}, "in_ωB97M-V_eV": {"adiabatic ionisation energy": 11.71, "adiabatic electron affinity": 3.23}}], "thresholds": [{"bond dissociation energy at 0 K": "WCl3Br2 → WCl3Br + Br", "eV": {"ωB97M-V": 1.89, "PBE0-D3(BJ)": 2.14, "r²SCAN-D4": 2.27, "B2GP-PLYP-D3(BJ)": 2.31, "CCSD(T)": 2.07}, "agreement": "They agree on its sign, and span 0.42 eV (22% of ωB97M-V's).", "of_which_eV": {"zero-point": -0.04, "spin–orbit": -0.1}}, {"dissociative ionisation": "e⁻ + WCl3Br2 → WCl3Br⁺ + Br + 2 e⁻", "eV": {"ωB97M-V": 10.07, "PBE0-D3(BJ)": 10.15, "r²SCAN-D4": 10.15, "B2GP-PLYP-D3(BJ)": 10.18, "CCSD(T)": 10.12}, "agreement": "They agree on its sign, and span 0.11 eV (1% of ωB97M-V's).", "of_which_eV": {"zero-point": -0.02, "spin–orbit": -0.09}, "dissociation_energy_of_WCl3Br2⁺_into_these_in_ωB97M-V_eV": 1.41}, {"dissociative ionisation": "e⁻ + WCl3Br2 → WCl3Br + Br⁺ + 2 e⁻", "eV": {"ωB97M-V": 13.6, "PBE0-D3(BJ)": 13.89, "r²SCAN-D4": 14.08, "B2GP-PLYP-D3(BJ)": 13.98, "CCSD(T)": 13.75}, "agreement": "They agree on its sign, and span 0.48 eV (4% of ωB97M-V's).", "of_which_eV": {"zero-point": -0.04, "spin–orbit": -0.15}, "dissociation_energy_of_WCl3Br2⁺_into_these_in_ωB97M-V_eV": 4.93}, {"dissociative attachment": "e⁻ + WCl3Br2 → WCl3Br⁻ + Br", "eV": {"ωB97M-V": -0.45, "PBE0-D3(BJ)": -0.02, "r²SCAN-D4": 0.27, "B2GP-PLYP-D3(BJ)": 0.19, "CCSD(T)": -0.22}, "agreement": "They disagree on its sign, and span 0.72 eV (160% of ωB97M-V's).", "of_which_eV": {"zero-point": -0.06, "spin–orbit": -0.09}, "dissociation_energy_of_WCl3Br2⁻_into_these_in_ωB97M-V_eV": 3.25}, {"dissociative attachment": "e⁻ + WCl3Br2 → WCl3Br + Br⁻", "eV": {"ωB97M-V": -1.34, "PBE0-D3(BJ)": -1.12, "r²SCAN-D4": -1.06, "B2GP-PLYP-D3(BJ)": -0.93, "CCSD(T)": -1.19}, "agreement": "They agree on its sign, and span 0.41 eV (31% of ωB97M-V's).", "of_which_eV": {"zero-point": -0.04, "spin–orbit": 0.06}, "dissociation_energy_of_WCl3Br2⁻_into_these_in_ωB97M-V_eV": 2.36}, {"ion pair": "e⁻ + WCl3Br2 → WCl3Br⁺ + Br⁻ + e⁻", "eV": {"ωB97M-V": 6.84, "PBE0-D3(BJ)": 6.89, "r²SCAN-D4": 6.82, "B2GP-PLYP-D3(BJ)": 6.95, "CCSD(T)": 6.86}, "agreement": "They agree on its sign, and span 0.13 eV (2% of ωB97M-V's).", "of_which_eV": {"zero-point": -0.02, "spin–orbit": 0.06}}]}], "notes": ["In ωB97M-V the lowest dissociative ionisation here is e⁻ + WCl3Br2 → WCl3Br⁺ + Br + 2 e⁻, at 10.07 eV. It's the lowest in the other methods too.", "In ωB97M-V the lowest dissociative attachment here is e⁻ + WCl3Br2 → WCl3Br + Br⁻, at -1.34 eV. It's the lowest in the other methods too."]}, "structures": [{"species": "WCl3Br2", "spin": "doublet", "⟨S²⟩_in_ωB97M-V": 0.76, "starts_relaxed": {"by the learned potential": 16, "by DFT": 8}, "in_ωB97X-D3(BJ)": {"parts": [{"part": "W", "count": 1, "Hirshfeld_charge_e": 0.46, "Hirshfeld_spin": 0.76}, {"part": "Cl", "count": 1, "distances_Å": {"W–Cl": 2.216}, "Hirshfeld_charge_e": -0.03, "Hirshfeld_spin": -0.01}, {"part": "Cl", "count": 2, "distances_Å": {"W–Cl": 2.295}, "Hirshfeld_charge_e": -0.16, "Hirshfeld_spin": 0.08}, {"part": "Br", "count": 2, "distances_Å": {"W–Br": 2.381}, "Hirshfeld_charge_e": -0.05, "Hirshfeld_spin": 0.04}], "angles_degrees": {"Br–W–Br": [118], "Br–W–Cl": [89, 121], "Cl–W–Cl": [92, 175]}, "zero_point_energy_eV": 0.161, "harmonic_wavenumbers_cm⁻¹": "39 68 120 131 146 148 179 267 303 373 382 439", "atoms_Å": "W 0.000 0.000 0.000; Cl 0.309 1.439 -1.656; Cl 2.224 -0.567 0.052; Cl -2.250 0.444 0.085; Br -0.524 -2.284 -0.425; Br 0.170 0.695 2.271"}}, {"species": "WCl3Br2⁺", "spin": "singlet", "spins_relaxed": ["singlet", "triplet"], "starts_relaxed": {"by the learned potential": 42, "by DFT": 12}, "in_ωB97X-D3(BJ)": {"parts": [{"part": "W", "count": 1, "Hirshfeld_charge_e": 0.59}, {"part": "Cl", "count": 1, "distances_Å": {"W–Cl": 2.202}, "Hirshfeld_charge_e": 0.07}, {"part": "Cl", "count": 2, "distances_Å": {"W–Cl": 2.235}, "Hirshfeld_charge_e": 0.02}, {"part": "Br", "count": 2, "distances_Å": {"W–Br": 2.332}, "Hirshfeld_charge_e": 0.15}], "angles_degrees": {"Br–W–Br": [117], "Br–W–Cl": [90, 91, 121, 122], "Cl–W–Cl": [89, 177]}, "zero_point_energy_eV": 0.174, "harmonic_wavenumbers_cm⁻¹": "42 51 133 138 146 172 218 286 328 404 432 461", "atoms_Å": "W 0.000 0.000 0.000; Cl 0.303 1.396 -1.676; Cl 2.183 -0.472 -0.062; Cl -2.167 0.545 -0.002; Br -0.529 -2.240 -0.373; Br 0.192 0.691 2.221"}}, {"species": "WCl3Br2⁻", "spin": "triplet", "⟨S²⟩_in_ωB97M-V": 2.01, "spins_relaxed": ["singlet", "triplet"], "electronic_energies_of_other_low_spins_over_this_one_eV": {"singlet": {"ωB97M-V": 0.41, "PBE0-D3(BJ)": 0.41, "r²SCAN-D4": 0.4, "B2GP-PLYP-D3(BJ)": 0.4, "note": "This is a mixture of spins (⟨S²⟩ is 1.00 in ωB97M-V), so the pure singlet's gap may differ much. It's probably about twice as large."}}, "starts_relaxed": {"by the learned potential": 42, "by DFT": 19}, "in_ωB97X-D3(BJ)": {"parts": [{"part": "W", "count": 1, "Hirshfeld_charge_e": 0.32, "Hirshfeld_spin": 1.58}, {"part": "Cl", "count": 3, "distances_Å": {"W–Cl": 2.278}, "Hirshfeld_charge_e": -0.2, "Hirshfeld_spin": 0.07}, {"part": "Br", "count": 2, "distances_Å": {"W–Br": 2.532}, "Hirshfeld_charge_e": -0.36, "Hirshfeld_spin": 0.12}], "angles_degrees": {"Br–W–Br": [180], "Br–W–Cl": [90], "Cl–W–Cl": [120]}, "zero_point_energy_eV": 0.146, "harmonic_wavenumbers_cm⁻¹": "65 66 114 115 129 129 140 198 231 380 395 395", "atoms_Å": "W 0.000 0.000 0.000; Cl 0.344 1.557 -1.626; Cl 1.757 -1.210 0.797; Cl -2.094 -0.347 0.828; Br -0.407 -1.763 -1.771; Br 0.406 1.763 1.772"}}], "notes_on_the_results": {"doubts": ["CCSD(T) is unsure, since its triples move it by 0.63 eV for e⁻ + WCl3Br2 → WCl2Br2⁻ + Cl (and over 0.6 eV for 1 more threshold)."]}, "run_times": ["search over shapes, conformers and spins, with the learned potential OrbMol-v2, 3 runs (5 to 6 atoms): 10 to 16 s each on 4 vCPUs (AMD EPYC).", "ωB97X-D3(BJ) relaxations of a neutral species, with its vibrations, and its single points in four functionals and with spin–orbit coupling, and its ions at that structure, its Hartree–Fock orbitals and its dipole in small fields, in PySCF, 3 runs (5 to 6 atoms): 2,256 to 2,972 s each on 8 vCPUs (AMD EPYC, Intel Xeon).", "CCSD(T) in a quadruple-zeta basis, in PySCF, 6 runs (6 atoms): 451 to 7,643 s each on 32 vCPUs (AMD EPYC, Intel Xeon).", "search over the ions' shapes, conformers and spins, with the learned potential OrbMol-v2, 3 runs (5 to 6 atoms): 31 to 52 s each on 4 vCPUs (AMD EPYC).", "ωB97X-D3(BJ) relaxations of a cation, with its vibrations, and its single points in four functionals and with spin–orbit coupling, in PySCF, 3 runs (5 to 6 atoms): 1,336 to 2,629 s each on 8 vCPUs (AMD EPYC).", "ωB97X-D3(BJ) relaxations of an anion, with its vibrations, and its single points in four functionals and with spin–orbit coupling, in PySCF, 3 runs (5 to 6 atoms): 2,362 to 5,246 s each on 8 vCPUs (AMD EPYC, Intel Xeon).", "CCSD(T) in a quadruple-zeta basis, in PySCF, 12 runs (5 atoms): 1,589 to 4,752 s each on 16 vCPUs (AMD EPYC, Intel Xeon).", "ωB97X-D3(BJ) relaxations of a neutral species, with its vibrations, and its single points in four functionals and with spin–orbit coupling, and its ions at that structure, its Hartree–Fock orbitals and its dipole in small fields, in PySCF, 2 runs (1 atoms): 18 to 20 s each on 4 vCPUs (AMD EPYC).", "CCSD(T) in a quadruple-zeta basis, in PySCF, 6 runs (1 atoms): 6 to 16 s each on 4 vCPUs (AMD EPYC).", "ωB97X-D3(BJ) relaxations of a cation, with its vibrations, and its single points in four functionals and with spin–orbit coupling, in PySCF, 2 runs (1 atoms): 14 to 17 s each on 4 vCPUs (AMD EPYC).", "ωB97X-D3(BJ) relaxations of an anion, with its vibrations, and its single points in four functionals and with spin–orbit coupling, in PySCF, 2 runs (1 atoms): 13 to 22 s each on 4 vCPUs (AMD EPYC)."]}